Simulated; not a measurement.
{"formula": "KEuSiS4", "space_group": "P2_1", "property": "relaxed structure and ground state", "method": {"name": "revPBE", "program": "dft", "in_general": "The crystal is relaxed with density functional theory in a plane-wave PAW code, using revPBE, a GGA functional, with spin. DFT starts from a learned potential's guess (PET-MAD or PET-OMat) where that lies near the starting structure, and from the starting structure too where the guess goes far. A few collinear magnetic orders are tried wherever a moment survives, and the relaxation keeps the starting symmetry unless such an order lowers it. All this is at 0 K, for perfectly ordered crystals, without zero-point energy, spin–orbit coupling, a Hubbard U or long-range dispersion forces.", "caveats": ["The ground state's runs didn't search the filling of the open d or f shell, so a state of lower energy, perhaps with a gap, may have been missed."]}, "notes": ["Eu's 4f electrons are in the valence. Functionals often place such levels poorly, and we haven't tested revPBE on them."], "caution": "Some of these results are doubtful; see the notes after them.", "structure": {"cell": {"a": 6.725, "b": 6.867, "c": 8.949, "beta": 106.44}, "sites": [["K", "2a", 0.2307, 0, 0.432], ["Eu", "2a", 0.2683, 0.033, 0.9467], ["Si", "2a", 0.2757, 0.4828, 0.1746], ["S", "2a", 0.0843, 0.4272, 0.9427], ["S", "2a", 0.0823, 0.4827, 0.3256], ["S", "2a", 0.4914, 0.7599, 0.7776], ["S", "2a", 0.4558, 0.7452, 0.1965]], "relaxed_in": "revPBE", "starting_structure": "a measured one from the Crystallography Open Database", "before_relaxation": {"space_group": "P2_1", "cell": {"a": 6.426, "b": 6.582, "c": 8.566, "beta": 107.83}, "sites": [["K", "2a", 0.2251, 0, 0.434], ["Eu", "2a", 0.2701, 0.02, 0.9493], ["Si", "2a", 0.2835, 0.4871, 0.18], ["S", "2a", 0.0858, 0.441, 0.9343], ["S", "2a", 0.0884, 0.4863, 0.3355], ["S", "2a", 0.4795, 0.751, 0.7733], ["S", "2a", 0.4811, 0.7504, 0.2095]]}}, "values": {"volume_Å3_per_atom": 28.31, "density_g_per_cm3": 2.91, "formation_energy_eV_per_atom": -1.247, "band_gap_eV": 0.0, "magnetic_order": "ferromagnetic", "net_spin_moment_μB_per_formula_unit": 6.0, "largest_atomic_spin_moment_μB": 6.4}, "measured": ["Measured at 170 K: a = 6.426 Å, b = 6.582 Å, c = 8.566 Å and β = 107.83° (Evenson and Dorhout, Inorganic Chemistry, 2001; COD 4319634). The relaxed volume is 14.9% larger. In the measured cell, the relaxed fractional coordinates put every atom within 0.17 Å of its measured place."], "notes_on_the_results": {"notes": ["Relaxed KEuSiS₄: space group P2_1, 14 atoms in the primitive cell, 28.31 Å³ per atom, 2.91 g/cm³", "Neighbours: K has 8 S at 3.41 to 3.79 Å [1 more S at 4.52 Å]. Eu has 7 S at 2.89 to 3.06 Å. Si has 4 S (1 at 2.12, 2 at 2.14 and 1 at 2.15 Å) [SiS₄ tetrahedron, angles 103 to 115°]. S1 has 1 Si at 2.14 Å, 2 Eu at 2.91 and 2.97 Å and 1 K at 3.46 Å. S2 has 1 Si at 2.12 Å, 1 Eu at 2.89 Å and 3 K (1 at 3.43, 1 at 3.51 and 1 at 3.74 Å). S3 and S4 have 1 Si at 2.14 to 2.15 Å, 2 Eu at 2.92 to 3.06 Å and 2 K at 3.41 to 3.79 Å. The shortest Eu–Si distance is 3.53 Å.", "Formation energy: −1.247 eV per atom, from bcc K (space group Im-3m), bcc Eu (space group Im-3m, antiferromagnetic in revPBE), Si (space group Fd-3m) and orthorhombic S₈ (space group Fddd).", "Magnetism: undecided, since the lowest states are too close to rank with confidence. One has opposed spins and no net moment, and the results here are for another, which is ferromagnetic, with a net moment of 6.00 μB per formula unit (μ₀M = 0.353 T). The moments within atomic spheres, whose radii are about 0.4 of each atom's shortest bond and so grow with it, are Eu 6.40, S1 −0.09, S2 −0.06, S3 −0.07, S4 −0.08 μB.", "This is the lowest state found from 11 collinear starts. On the structure relaxed from parallel spins, rougher runs with fewer k-points give the states these energies in meV per Eu, by the share of Eu–Eu pairs that are opposed: parallel, 0; none at 4.55 Å, none at 5.26 Å and all at 8.51 Å, +0.6; 1/4 at 4.55 Å, 1/4 at 5.26 Å and 1/4 at 8.51 Å, +10.1; half at 4.55 Å, half at 5.26 Å and half at 8.51 Å, +11.6; all at 4.55 Å, none at 5.26 Å and none at 8.51 Å, +15.3. With the full k-points, and relaxed only where that promised a gain, the best other state lies 0.6 meV per Eu higher. The list leaves out further states, from +16.1 up.", "Band gap (revPBE): none, so it is a metal. The density of states at the Fermi level, averaged over about 0.1 eV, is 0.64 per eV per atom. Its spin polarisation is 100%, in favour of the majority spin. It is a half-metal: the minority spin has a gap of 3.71 eV, with the Fermi level 0.25 eV above the gap's lower edge."]}, "run_times": {"this_calculation": ["revPBE single point (14 atoms, 24 k-points, spin-polarised): 30 s on 4 vCPUs (Intel Xeon).", "revPBE single point, 18 runs (spin-polarised): from 9 s (14 atoms, 96 k-points, light settings) to 77 s (14 atoms, 240 k-points) on 16 vCPUs, summing to 7.5 min.", "revPBE relaxation (14 atoms, 120 k-points, spin-polarised, 6 steps): 87 s on 16 vCPUs (AMD EPYC).", "revPBE single point with band energies, 2 runs (14 atoms, 240 k-points, spin-polarised): 2.4 min (bands at 55 k-points) and 3.1 min (bands at 182 k-points) on 16 vCPUs (Intel Xeon).", "Together these used 3.9 vCPU-hours."]}}